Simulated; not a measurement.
{"formula": "Rh9PdPt2", "space_group": "P4/mmm", "property": "magnetic ground state among collinear orders", "method": {"name": "r²SCAN", "program": "dft", "known_error": "On metals with no moment on V to Ni or in an f shell in our tests, it told rightly whether a magnet has a net moment or is an antiferromagnet in 4 of 7, gave moments to 7 of 18 that have no magnetic order, and made weak magnets' moments several times too large. Its competing phases and elements may have used any of our builds. Put on one zero, their energies agreed within 0.13 meV per atom in nine of ten, but about one magnetic run in fifty ended in another state."}, "notes": ["The moments are spins alone, and a site's is that within a sphere whose radius is about 0.4 of its atom's shortest bond.", "A label such as Rh1 counts that element's sites, in the structure's order.", "The values with spin–orbit coupling rest on a further run, with no atom moved and the spins started along c. All the others leave it out.", "The polarisation is averaged over about 0.1 eV.", "The magnetic orders were compared without spin–orbit coupling, which is strong on Rh, and can change which is lowest."], "caution": "Some of these results are doubtful; see the notes after them.", "values": {"magnetic_order": "ferromagnetic", "kind_of_order_is_decided_in_this_method": false, "net_moment_μB_per_formula_unit": 2.18, "magnetisation_T": 0.15, "site_moments_μB": {"Rh1": 0.42, "Rh2": -0.07, "Rh3": 0.1, "Rh4": 0.34, "Pd": 0.28, "Pt": 0.07}, "spin_polarisation_at_fermi_level_percent": 7, "with_spin_orbit": {"net_spin_moment_μB_per_formula_unit": 0.15}, "without_it_on_the_same_k_points": {"net_spin_moment_μB_per_formula_unit": 0.73}, "list_of_orders": [{"order": "spins opposed in all of the Rh4–Rh4 pairs at 7.66 Å", "energy_meV_per_magnetic_atom": -0.5}, {"order": "parallel spins on Rh1, Rh4 and Pd with Rh2 opposed (0.2 μB on Rh and 0.2 μB on Pd)", "energy_meV_per_magnetic_atom": 0}, {"order": "no moments", "energy_meV_per_magnetic_atom": 6.4}]}, "structure": {"cell": {"a": 3.832, "c": 11.496}, "sites": [["Rh", "1a", 0, 0, 0], ["Rh", "2e", 0, 0.5, 0.5], ["Rh", "2g", 0, 0, 0.333], ["Rh", "4i", 0, 0.5, 0.167], ["Pd", "1c", 0.5, 0.5, 0], ["Pt", "2h", 0.5, 0.5, 0.3333]], "relaxed_in": "r²SCAN", "starting_structure": "a calculated one from the Alexandria database"}, "ground_state": {"method": "r²SCAN", "program": "dft", "energy_above_hull_meV_per_atom": 38}, "notes_on_the_results": {"notes": ["By their coarse meshes of k-points, the list's energies can be several meV off.", "The magnetic order is undecided, since the lowest states are too close to rank with confidence. One of them has opposed spins and no net moment, and the values are for another. DFT often gives a metal weak moments that the real one lacks, so this one's may not be real.", "This is the lowest state found from 18 collinear starts. The list's distances and energies, per magnetic atom, are from rougher runs with fewer k-points, on the structure relaxed from parallel spins. With the two compared states relaxed and with the full k-points, the best other state lies 1.0 meV per magnetic atom higher. The atoms that count as magnetic here are 5/9 of the Rh and all of the Pd.", "Its states at the Fermi level have no value with spin–orbit coupling, since the ground state and the further runs with it and without it don't all have the same net moment, which may or may not be the coupling's doing."]}}